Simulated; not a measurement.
{"formula": "CaTiF6", "space_group": "Fm-3m", "property": "core-level shift in X-ray photoemission", "of": {"line": "Ca 2p", "reference": "calcium, in space group 225"}, "method": {"name": "r²SCAN without spin–orbit coupling, with a core electron taken out of one atom in a supercell of 64 atoms, and the valence electrons relaxed (ΔSCF). Our own script subtracts the reference crystal's result", "program": "VASP 6.6.1, with our DFT code and pydefect 0.10.1 for a charged supercell's images", "known_error": "Our only tests on halides were five lines of Cl, Br and I, whose shifts lay from 0.3 eV below rough measured ones to 1.7 above them, and in oxides with a gap most shifts were about 1 eV too high."}, "notes": ["The hole leaves the supercell charged. The screening part includes a correction of +0.98 eV for its periodic images, with the electrons' permittivity of 2.0 that our DFT code gives in r²SCAN.", "Counted from the valence band's top, as the known error's measurements of such crystals are too, a shift tells as much of that top as of the atom's charge. Counted from the Fermi level, as most spectra are, the line would lie higher by up to that top's real distance from the conduction band. The top is r²SCAN's, whose error differs between kinds of state, so a small shift between two crystals with unlike tops may be the functional's.", "A positive shift is a higher binding energy than the reference's. The initial-state part is from the level's depth in the ground state, and the screening part is positive where the hole is screened less well than in the reference. Satellites, vibrations and surfaces are left out.", "The level's depth is from the crystal's own cell, and the screening part from two runs of the supercell with the same settings, with the hole and without. There the hole's atom is a species of its own, and the others may have softer PAW files.", "The reference was calculated at its measured structure.", "The remaining notes are on the crystal's structure and ground state.", "A measured crystal that otherwise matches it is reported with a distortion to a lower symmetry, which the calculated one lacks.", "The gap of a halide in r²SCAN is typically 25 to 35% too narrow, by our tests."], "structure": {"cell": {"a": 8.241}, "sites": [["Ca", "4a", 0, 0, 0], ["Ti", "4b", 0.5, 0.5, 0.5], ["F", "24e", 0.2731, 0, 0]], "relaxed_in": "r²SCAN", "starting_structure": "a measured one from the Crystallography Open Database"}, "values": {"binding_energy_from_the_valence_band_top_eV": 343.29, "binding_energy_shift_eV": -2.91, "initial_state_part_eV": -6.93, "screening_part_eV": 4.01, "counted_from": "the valence band's top", "reference_counted_from": "the Fermi level"}, "ground_state": {"method": "r²SCAN", "program": "our DFT code", "energy_above_hull_meV_per_atom": 0, "magnetic_order": "none"}, "notes_on_the_results": {"notes": ["The remaining notes are on the crystal's structure and ground state.", "The crystal's relaxation began in space group R-3m with 8 atoms in the primitive cell, and ended within 0.03 Å of the higher symmetry of space group Fm-3m."]}, "run_times": {"this_property": ["Our DFT code, r²SCAN DFPT permittivity and Born charges with their ground state (8 atoms, 4×4×4 k-mesh): 42 s on 4 vCPUs (Intel Xeon).", "pydefect, image-charge correction: 2 s on 4 vCPUs (AMD EPYC).", "Its runs, timed or not, include those on its reference."]}}